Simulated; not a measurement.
{"formula": "LaAgZn11", "space_group": "C2/m", "property": "Bader charges", "method": {"name": "r²SCAN, with Bader's analysis of the density", "program": "our DFT code", "known_error": "In our tests on over 100 crystals, our DFT code's and VASP's mean charges of an element differed by 0.01 e in the median, and by about 0.3 e at most, in perchlorates, where our DFT code's match a calculation with all the electrons."}, "notes": ["Sites are numbered by element in the order of the structure's list, and are given only where an element's atoms differ by 0.05 e or more.", "A Bader charge is not an oxidation state: in a salt it's usually smaller, and in an alloy it also counts how the atoms share the space.", "Our own script averages the atoms' charges, and gives any maximum of the density on a bond between two like atoms of a non-metal or metalloid to those atoms.", "Electrons between the atoms, as in an electride, count as an atom's unless the density has a maximum there."], "structure": {"cell": {"a": 5.156, "b": 12.76, "c": 6.849, "beta": 111.76}, "sites": [["La", "2a", 0, 0, 0], ["Ag", "2c", 0, 0, 0.5], ["Zn", "2d", 0, 0.5, 0.5], ["Zn", "4e", 0.25, 0.25, 0], ["Zn", "8j", 0.1063, 0.3854, 0.2242], ["Zn", "8j", 0.1808, 0.1799, 0.3557]], "relaxed_in": "r²SCAN", "starting_structure": "a calculated one from the Alexandria database"}, "values": {"mean_charges_e": {"La": 1.39, "Ag": -0.53, "Zn": -0.08}, "charges_of_unlike_sites_e": {"Zn1": -0.03, "Zn2": -0.14, "Zn3": -0.12, "Zn4": -0.02}, "mean_basin_volumes_Å3": {"La": 22.1, "Ag": 18.4, "Zn": 15.3}}, "ground_state": {"method": "r²SCAN", "program": "our DFT code", "energy_above_hull_meV_per_atom": 49, "magnetic_order": "none"}, "run_times": {"this_property": ["Our DFT code, r²SCAN single point with Bader charges (13 atoms, 450 k-points): 23 s on 16 vCPUs (AMD EPYC)."]}}